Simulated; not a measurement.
{"formula": "Sr2AlGe3", "space_group": "Pnma", "property": "plasma frequency and Fermi velocity", "method": {"name": "r²SCAN", "program": "The DFT code and BoltzTraP2 26.3.1", "known_error": "In our tests on 28 metals, its plasma frequencies missed the measured ones by 13% in the median and were mostly too high, most of all in the magnets Fe and FeSn, at 1.7 and 2.6 times the measured."}, "notes": ["BoltzTraP2 interpolated the bands from 441 irreducible k-points. The sums over the Fermi surface are at 300 K, without spin–orbit coupling. The plasma frequency is Drude's, unscreened. All electrons are taken to have one mean free path λ, which isn't calculated. Correlations that make electrons heavier are left out."], "values": {"plasma_frequency_eV": 2.12, "rms_fermi_velocity_1e5_m_per_s": 4.55, "resistivity_times_mean_free_path_1e-16_ohm_m2": 55.3, "lowest_plasma_frequency_eV": 0.89, "highest_plasma_frequency_eV": 2.73, "resistivity_times_mean_free_path_along_best_axis_1e-16_ohm_m2": 35.8, "resistivity_times_mean_free_path_along_worst_axis_1e-16_ohm_m2": 255}, "structure": {"cell": {"a": 7.22, "b": 4.427, "c": 19.268}, "sites": [["Sr", "4c", 0.1637, 0.25, 0.0784], ["Sr", "4c", 0.2158, 0.25, 0.3038], ["Al", "4c", 0.4654, 0.25, 0.9382], ["Ge", "4c", 0.1111, 0.25, 0.6889], ["Ge", "4c", 0.2145, 0.25, 0.4657], ["Ge", "4c", 0.4554, 0.25, 0.6947]], "relaxed_in": "r²SCAN", "starting_structure": "a calculated one from the Alexandria database"}, "ground_state": {"method": "r²SCAN", "program": "dft", "energy_above_hull_meV_per_atom": 6, "magnetic_order": "none"}, "notes_on_the_results": {"notes": ["The plasma frequency is 2.73 eV along b, 2.30 along a and 0.89 along c, with a root mean square of 2.12. On their own k-mesh, these sums have 0.21 states per eV and atom at the Fermi level.", "The resistivity times λ is 35.8 × 10⁻¹⁶ Ω m² along b, 44.6 along a and 255 along c, with a harmonic mean of 55.3."]}, "run_times": {"this_property": ["r²SCAN single point with band energies, 7 runs (24 atoms, 80 k-points): from 18 s (bands at 36 k-points) to 2.4 min (bands at 320 k-points) on 16 vCPUs, summing to 7.2 min.", "BoltzTraP2, band interpolation and Boltzmann transport, 4 runs (24 atoms, 6 bands): from 2 s (36 irreducible k-points) to 3 s (441 irreducible k-points) on 4 vCPUs, summing to 10 s.", "Together these used 1.9 vCPU-hours."]}}